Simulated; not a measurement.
{"formula": "CuRuF7", "space_group": "Imma", "property": "band gap and magnetic moments under pressure", "method": {"name": "r²SCAN, from cells of slightly less and more volume with the shape and atoms relaxed, at 0 K", "program": "dft", "known_error": "In our tests of r²SCAN on nine mostly stiff crystals without moments, the gap's dE/d ln V was on average 1.0 eV from the measured one and its dE/dP 7 meV per GPa, though a soft crystal's error per GPa can be many times that, and those tests say nothing of a magnet's slopes."}, "notes": ["The remaining notes are on the crystal's structure and ground state.", "r²SCAN can choose the wrong magnetic order, or give one to a crystal that really has none."], "caution": "Some of these results are doubtful; see the notes after them.", "structure": {"cell": {"a": 7.013, "b": 11.051, "c": 6.851}, "sites": [["Cu", "4c", 0.25, 0.25, 0.25], ["Ru", "4a", 0, 0, 0], ["F", "4e", 0, 0.25, 0.3334], ["F", "8h", 0, 0.0315, 0.7361], ["F", "16j", 0.1894, 0.1193, 0.0385]], "relaxed_in": "r²SCAN", "starting_structure": "a guess, made by putting other elements into another crystal's structure, and relaxing or resizing it with learned potentials"}, "values": {"gap_slope_with_pressure_meV_per_GPa": -47.2, "gap_slope_with_log_volume_eV": 0.48, "least_direct_gap_slope_with_log_volume_eV": 0.74, "log_moment_slope_with_log_volume": 0.05, "hydrostatic_bulk_modulus_GPa": 10.2}, "ground_state": {"method": "r²SCAN", "program": "dft", "energy_above_hull_meV_per_atom": 0, "band_gap_eV": 1.02, "magnetic_order": "antiferromagnetic"}, "notes_on_the_results": {"notes": ["With 2% less and more volume (steps of 0.02 in ln V), and the shape and atoms relaxed, in the same magnetic order, the pressure changes by +0.22 and −0.19 GPa, which is a bulk modulus of 10.2 GPa. Each 1% of volume changes a by −0.01%, b by −0.09% and c by 1.09%.", "The r²SCAN gap changes by −9 meV when squeezed and by +10 meV when stretched, so dE/d ln V is 0.48 eV and dE/dP is −47.2 meV per GPa.", "The least direct gap changes by −14 meV when squeezed and by +16 meV when stretched, so its dE/d ln V is 0.74 eV and its dE/dP is −72.4 meV per GPa.", "The integral of the spin density's size, which is 0.44 μB per atom, changes by −0.09% when squeezed and by +0.09% when stretched, so d ln m/d ln V is 0.05.", "A slope of under 1 eV in the volume is within the method's error, so even its sign is unsure.", "The remaining notes are on the crystal's structure and ground state.", "In its magnetic order, a distortion strains the crystal by up to 0.7% and shifts atoms by up to 0.03 Å, which is averaged out in the structure that is given.", "Without a U, the gap in r²SCAN of a compound with moments on an open d shell can be several times too narrow.", "The ground state leaves out spin–orbit coupling, which is strong on Ru, and can change or remove the moments, and with them the order and any gap."]}, "run_times": {"this_property": ["r²SCAN relaxation in a fixed cell, 7 runs (18 atoms, 144 k-points, spin-polarised): from 38 s (2 steps) to 74 s (5 steps) on 16 vCPUs (AMD EPYC), summing to 6.8 min.", "r²SCAN single point with band energies, 3 runs (18 atoms, 144 k-points, bands at 82 k-points, spin-polarised): 36 to 42 s each on 16 vCPUs (AMD EPYC), summing to 1.9 min.", "Together these used 2.3 vCPU-hours."]}}